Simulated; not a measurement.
{"formula": "Yb3GaC", "space_group": "Pm-3m", "property": "electric field gradients and quadrupole couplings", "method": {"name": "r²SCAN", "program": "dft", "known_error": "In our tests on 74 crystals, none a known magnet or with a U, 83 quadrupole couplings lay typically 10% from the measured ones, but small ones can be far off, and in four salts with nearly degenerate d orbitals Fe's Mössbauer splittings were mostly 1.6 to 3 times too large."}, "notes": ["The gradients are for atoms at rest. Vzz is the tensor's principal value of largest size, in 10²¹ V/m², and η its asymmetry.", "Nothing at Yb counts as a value, since the f shell may be partly filled, and this calculation can't be relied on for which of its orbitals are filled.", "Vzz at other sites: Ga 0 by symmetry, C 0 by symmetry.", "Spin–orbit coupling is left out, which can move the gradients at and beside Yb. In our tests it moved some heavy elements' by next to nothing, and Bi's in Bi₂Se₃ by over half.", "The gradients are those of the magnetic state, whose order, uneven filling of the orbitals or slight distortion can give a site a gradient or an asymmetry that the structure's symmetry forbids.", "The remaining notes are on the crystal's structure and ground state.", "r²SCAN binds trivalent Yb too weakly, by about 0.6 eV for each Yb atom beyond its usual error, and divalent YbCl₂ by 0.4, in our tests against measurement. It also puts Yb's filled 4f levels too high, which narrows the gap of a compound of divalent Yb or closes it."], "caution": "Some of these results are doubtful; see the notes after them.", "structure": {"cell": {"a": 4.813}, "sites": [["Yb", "3c", 0, 0.5, 0.5], ["Ga", "1a", 0, 0, 0], ["C", "1b", 0.5, 0.5, 0.5]], "relaxed_in": "r²SCAN", "starting_structure": "a calculated one from the Materials Project"}, "values": {"sites": null}, "ground_state": {"method": "r²SCAN", "program": "dft", "energy_above_hull_meV_per_atom": 112, "magnetic_order": "ferromagnetic", "kind_of_order_is_decided_in_this_method": false}, "notes_on_the_results": {"notes": ["At Yb, Vzz = −42.7 along ⟨100⟩ (towards a neighbouring C) and η = 0.", "At another element's site that isn't called unsure, a coarser mesh of k-points may change the gradient by up to a quarter, or by 0.04 × 10²¹ V/m² where it is small.", "The remaining notes are on the crystal's structure and ground state.", "The magnetic order is undecided, since the lowest states are too close to rank with confidence. DFT often gives a metal weak moments that the real one lacks, so this one's may not be real.", "Spin–orbit coupling takes the ground state's density of states at the Fermi level from 2.21 to 3.07 per eV per atom. So large a change may come from a sharp peak, and is then unreliable."]}, "run_times": {"this_property": ["r²SCAN single point with electric field gradients, 2 runs (5 atoms, spin-polarised): 64 s (13×13×13 k-mesh) and 96 s (3,456 k-points) on 4 vCPUs (AMD EPYC)."]}}